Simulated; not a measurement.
{"formula": "EuZrS3", "space_group": "Pnma", "property": "lattice thermal conductivity", "of": {"temperature_K": 300}, "method": {"name": "the phonons' Boltzmann equation with three-phonon, four-phonon and isotope scattering but none by electrons or spins, and wave-like tunnelling between branches, on forces from r²SCAN", "program": "The DFT code, phono3py 4.13 and FourPhonon 1.3, with our own scripts for the force constants", "known_error": "In our test of r²SCAN near 300 K on 44 crystals that are bonded in three dimensions, it lay typically 13% above single crystals' measured values and 50% above polycrystals', and one in ten was off by a factor of 2. None of those was a metal or a magnet, or held hydrogen."}, "notes": ["The crystal is taken as perfectly ordered, and any mixing of its elements on one kind of site, as in a solid solution, would usually lower the conductivity, and greatly if their masses differ widely.", "The conductivity is a mean over directions, for the perfect lattice as it is at 0 K, whether or not that survives to this temperature.", "The force constants were fitted to the forces in 70 randomly displaced supercells, without the long-range forces of Born charges, which need a gap.", "The forces are those of the antiferromagnetic state that was calculated, at 0 K. Heat that the spins carry is left out, and so is their scattering of phonons. That scattering would lower the lattice's part, above all where the spins are disordered.", "In r²SCAN the crystal has no gap, or one of under 0.1 eV. Heat that electrons carry, which is most of a good metal's, is left out, and so is their scattering of phonons. In our test, InAs, InSb and black phosphorus, whose calculated gaps are under 0.1 eV, came within 13% of their measured conductivities. Cu, TiC and θ-TaN came within 15% of the lattice's part in published calculations that have that scattering, but W was 4 times as high. Al was about 2 to 3.5 times as high as published even without it. TiN, HfN, TaC and NbC, which were checked for their high values, were 4 to 9 times as high as published lattice parts.", "The strongest bonds set the cubic forces' share, which says little of a loosely held atom.", "The carriers' medians are weighted by the heat that each mode carries, and that of the free path needn't be the product of the other two. These medians follow whichever modes still carry the heat, so more scattering can raise them.", "Branches are counted from the lowest at each wavevector.", "The phonons' mesh has 315 wavevectors, and a listed mode's share of the heat is that of all its equivalent wavevectors together. The modes nearest Γ also stand for the longer waves that the mesh misses, so their shares, and those of the lowest frequencies, depend on the mesh.", "Tunnelling between branches is in the conductivity, and is left out of the shares of the heat and of the medians.", "An element's sites are numbered in the order in which the structure lists them.", "The heat capacity and the diffusivity too are the vibrations' alone.", "The supercells' electrons are smeared by 0.2 eV, which weakens any anomaly that comes from the Fermi surface.", "Wavevectors q are in the reciprocal axes of the conventional cell.", "The remaining notes are on the crystal's structure and ground state.", "r²SCAN can make the volume of a compound of divalent Eu 5% too small.", "r²SCAN puts europium's filled 4f states too high, so the real gap may be much wider than r²SCAN's.", "r²SCAN can choose the wrong magnetic order, or give one to a crystal that really has none."], "caution": "The crystal's structure or ground state is in some doubt; see the notes after the results.", "structure": {"cell": {"a": 7.153, "b": 9.689, "c": 6.621}, "sites": [["Eu", "4c", 0.0924, 0.25, 0.4674], ["Zr", "4a", 0, 0, 0], ["S", "4c", 0.4733, 0.25, 0.6141], ["S", "8d", 0.192, 0.5571, 0.6837]], "relaxed_in": "r²SCAN", "starting_structure": "a calculated one from the Materials Project"}, "values": {"conductivity_W_per_m_K": 2.1, "conductivity_by_axis_W_per_m_K": {"a": 2.4, "b": 2.0, "c": 2.0}, "isotopically_pure_conductivity_W_per_m_K": 2.1, "conductivity_in_100_nm_grains_W_per_m_K": 1.6, "conductivity_by_axis_within_one_100_nm_grain_W_per_m_K": {"a": 1.8, "b": 1.6, "c": 1.5}, "frequency_below_which_heat_is_carried_in_100_nm_grains_cm-1": {"50%": 67, "90%": 193}, "percent_of_heat_by_the_lowest_three_branches_in_100_nm_grains": 39, "lattice_thermal_diffusivity_mm2_per_s": 1.3, "isochoric_heat_capacity_MJ_per_m3_K": 1.67, "heat_carriers": {"median_free_path_nm": 18, "median_speed_km_per_s": 2.4, "median_lifetime_ps": 9.7, "percent_of_heat_capacity_that_carries_half_the_heat": 0.96}, "frequency_below_which_heat_is_carried_cm-1": {"50%": 47, "90%": 158}, "percent_of_heat_by_frequency_cm-1": {"0 to 25": 20, "25 to 50": 34, "50 to 75": 9, "75 to 100": 8, "100 to 125": 14, "125 to 150": 3, "150 to 175": 2, "175 to 200": 2, "200 to 225": 1, "225 to 250": 1, "over 250": 4}, "percent_of_heat_by_branch": {"1": 18, "2": 15, "3": 19, "4": 6, "5": 1, "6": 1, "7 to 60": 40}, "modes_that_carry_the_most_heat": [{"branch": 3, "at": "q = (0, 0, 1/9)", "equivalent_wavevectors": 2, "frequency_cm-1": 24, "speed_km_per_s": 4.2, "lifetime_ps": 60, "percent_of_heat": 4.8}, {"branch": 3, "at": "q = (1/7, 0, 0)", "equivalent_wavevectors": 2, "frequency_cm-1": 36, "speed_km_per_s": 5.1, "lifetime_ps": 29, "percent_of_heat": 4.5}, {"branch": 4, "at": "q = (1/7, 1/5, 0)", "equivalent_wavevectors": 4, "frequency_cm-1": 48, "speed_km_per_s": 4.2, "lifetime_ps": 16, "percent_of_heat": 2.7}, {"branch": 1, "at": "q = (1/7, 0, 1/9)", "equivalent_wavevectors": 4, "frequency_cm-1": 21, "speed_km_per_s": 2.3, "lifetime_ps": 49, "percent_of_heat": 2.5}, {"branch": 3, "at": "q = (0, 1/5, 0)", "equivalent_wavevectors": 2, "frequency_cm-1": 35, "speed_km_per_s": 4.2, "lifetime_ps": 20, "percent_of_heat": 2.2}, {"branch": 2, "at": "q = (1/7, 0, 0)", "equivalent_wavevectors": 2, "frequency_cm-1": 20, "speed_km_per_s": 2.9, "lifetime_ps": 45, "percent_of_heat": 2.1}, {"branch": 1, "at": "q = (0, 1/5, 1/9)", "equivalent_wavevectors": 4, "frequency_cm-1": 23, "speed_km_per_s": 2.4, "lifetime_ps": 38, "percent_of_heat": 2.1}, {"branch": 3, "at": "q = (1/7, 0, 1/9)", "equivalent_wavevectors": 4, "frequency_cm-1": 43, "speed_km_per_s": 4.2, "lifetime_ps": 12, "percent_of_heat": 2.0}], "heat_capacity_weighted_anharmonic_linewidth_percent_of_frequency": 2.8, "cubic_forces_at_classical_thermal_displacements_percent_of_harmonic": 19, "four_phonon_percent_of_heat_carrying_phonons_scattering": 13, "tunnelling_percent_of_conductivity": 11}, "ground_state": {"method": "r²SCAN", "program": "dft", "energy_above_hull_meV_per_atom": 0, "magnetic_order": "antiferromagnetic", "kind_of_order_is_decided_in_this_method": false}, "notes_on_the_results": {"notes": ["The conductivity would be 16% higher without four-phonon scattering, and unchanged in the relaxation-time approximation.", "Our own correction for the longest sound waves, which phono3py's mesh samples poorly, gives 13% of the conductivity.", "The grains' walls are taken to scatter every phonon. The conductivity in grains includes 0.24 W/(m K) of tunnelling, which was calculated again with the walls' scattering added to the modes' widths. The values by axis within one grain include tunnelling.", "Tunnelling isn't calculated again for the mean values without four-phonon scattering and with one isotope of each element, but is held at 0.24 W/(m K).", "By the fitted force constants, the lowest optical mode at Γ is 38 cm⁻¹, with 52% of its kinetic energy on Eu, 28% on Zr and 20% on S (18% on S2); and the lowest mode of the waves that double the cell, at q = (0, 1/2, 0), is 33 cm⁻¹, moving the atoms mostly along c, with 53% of its kinetic energy on Eu, 24% on Zr and 23% on S (18% on S2). Under 40 cm⁻¹ the fit can be off by tens of cm⁻¹, and can hide a weak instability. A mode can be low because its atoms are heavy, so these shares needn't show which atom is held most loosely.", "A separate calculation of its harmonic spectrum, by frozen waves, found no imaginary mode at its own wavevectors.", "The remaining notes are on the crystal's structure and ground state.", "The magnetic order is undecided, since the lowest states are too close to rank with confidence."]}, "run_times": {"this_property": ["Drawing of randomly displaced supercells: 2 s on 4 vCPUs (AMD EPYC).", "r²SCAN single point, 74 runs (spin-polarised): from 63 s (60 atoms, 18 k-points) to 6.8 min (60 atoms, 48 k-points) on 16 vCPUs, summing to 3.1 h.", "phono3py and FourPhonon, phonon Boltzmann transport with three-phonon scattering and randomly sampled four-phonon processes, after a fit of force constants to given forces (20 atoms, 315 three-phonon q-points): 4.9 min on 16 vCPUs (Intel Xeon).", "Together these used 51 vCPU-hours."]}}